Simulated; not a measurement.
{"formula": "Mn3Cr3W2O16", "space_group": "P1", "property": "relaxed structure and formation energy", "method": {"name": "r²SCAN+U (U = 1.7 eV on Mn, 1 eV on Cr and 3 eV on W)", "program": "dft", "known_error": "On oxides and halides with a U in our tests, it missed measured formation enthalpies by 0.03 eV per atom and volumes by 1% on average. Its competing phases and elements may have used any of our builds. Put on one zero, their energies agreed within 0.13 meV per atom in nine of ten, but about one magnetic run in fifty ended in another state."}, "notes": ["A learned potential took the relaxation's first steps, and DFT finished it. No distortion of lower symmetry was looked for, except any that an order of spins or orbitals brings, so the crystal may be unstable against one.", "The values with spin–orbit coupling rest on a further run, with no atom moved and the spins started along c. All the others leave it out.", "The hull is built from a list of measured and predicted phases of these elements, in the same method. Most of those were relaxed by a learned potential and then loosely by DFT, which in a few left the potential's cell as it was.", "The energies of the metals with a U, and of O₂, F₂ and Cl₂, each have a shift that is fitted to measured formation enthalpies.", "A label such as Mn1 counts that element's sites, in the structure's order.", "The formation energy is relative to Mn's fitted energy, Cr's fitted energy, W's fitted energy and O₂'s fitted energy.", "The formation energy isn't corrected for spin–orbit coupling.", "In our tests on oxides, the gap in r²SCAN with a U missed measured ones by 0.5 eV on average, and was about as often too wide as too narrow.", "r²SCAN+U can choose the wrong magnetic order, or give one to a crystal that really has none."], "caution": "Some of these results are doubtful; see the notes after them.", "values": {"formation_energy_eV_per_atom": -2.058, "energy_above_hull_meV_per_atom": 100, "band_gap_eV": 0.77, "gap_is_direct": false, "least_direct_gap_eV": 0.8, "density_g_per_cm3": 5.83, "volume_Å3_per_atom": 11.2, "magnetic_order": "ferromagnetic", "kind_of_order_is_decided_in_this_method": false, "net_moment_μB_per_formula_unit": 19.0, "band_gap_with_spin_orbit_eV": 0.75, "dimensions_of_bonding": 3, "is_polar": true, "nearest_neighbours_Å": {"W–O": 1.84, "Mn–O": 1.86, "Cr–O": 1.94}, "neighbours": {"Mn1 and Mn2": "6 O at 1.86 to 2.06 Å [MnO₆ octahedron, uneven bonds, angles 82 to 99°]", "Mn3": "6 O at 1.88 to 2.25 Å [MnO₆ octahedron, uneven bonds, angles 76 to 102°]", "Cr1, Cr2 and Cr3": "6 O at 1.94 to 2.05 Å [CrO₆ octahedron, angles 79 to 102°]", "W1 and W2": "6 O at 1.84 to 2.09 Å [WO₆ octahedron, uneven bonds, angles 75 to 100°]", "O1, O4, O5, O9, O13 and O16": "1 W at 1.86 to 2.08 Å, 1 Mn at 1.87 to 2.05 Å and 1 Cr at 1.95 to 2.05 Å", "O2": "1 W at 1.86 Å and 2 Mn at 1.98 and 2.15 Å", "O3 and O15": "1 Mn at 1.87 to 1.88 Å and 2 Cr at 1.94 to 1.95 Å", "O6 and O11": "1 W at 1.86 to 1.95 Å and 2 Cr at 1.98 to 2.05 Å", "O7": "2 Mn at 1.86 and 2.25 Å and 1 W at 1.95 Å", "O8": "1 Mn at 1.87 Å, 1 Cr at 1.96 Å and 1 W at 2.09 Å", "O10 and O14": "2 Mn at 1.88 to 1.90 Å and 1 Cr at 1.95 to 1.96 Å", "O12": "1 W at 1.84 Å, 1 Cr at 2.04 Å and 1 Mn at 2.06 Å"}, "shortest_distances_of_other_pairs_Å": {"Mn–Cr": 2.85, "Cr–Cr": 2.93, "Mn–Mn": 2.95, "Mn–W": 3.0, "Cr–W": 3.02}, "lowest_mixture_of_other_formulas": [{"formula": "Cr2WO6", "space_group": "P4_2/mnm", "share_of_atoms": 0.562, "formation_energy_eV_per_atom": -2.315, "structure_is_from": "the Materials Project"}, {"formula": "MnO2", "space_group": "P4_2/mnm", "share_of_atoms": 0.312, "formation_energy_eV_per_atom": -1.836, "structure_is_from": "the Materials Project"}, {"formula": "MnWO4", "space_group": "P2/c", "share_of_atoms": 0.125, "formation_energy_eV_per_atom": -2.255, "structure_is_from": "the Materials Project"}], "energy_above_that_mixture_meV_per_atom": 100}, "structure": {"cell": {"a": 5.834, "b": 5.835, "c": 9.056, "alpha": 89.97, "beta": 91.02, "gamma": 119.3}, "sites": [["Mn", "1a", 0, 0, 0], ["Mn", "1a", 0.1641, 0.328, 0.5003], ["Mn", "1a", 0.6606, 0.8308, 0.4928], ["Cr", "1a", 0.4874, 0.9975, -0.0012], ["Cr", "1a", 0.6552, 0.3315, 0.4991], ["Cr", "1a", 0.9924, 0.5002, 0.9955], ["W", "1a", 0.1593, 0.821, 0.2776], ["W", "1a", 0.4894, 0.5019, 0.78], ["O", "1a", -0.0034, 0.51, 0.383], ["O", "1a", 0.0236, 1.0067, 0.3755], ["O", "1a", 0.15, 0.835, 0.8929], ["O", "1a", 0.1718, 0.3289, 0.885], ["O", "1a", 0.2983, 0.1203, 0.1232], ["O", "1a", 0.3028, 0.69, 0.1281], ["O", "1a", 0.308, 0.6072, 0.6344], ["O", "1a", 0.3414, 0.2031, 0.6205], ["O", "1a", 0.4814, -0.0065, 0.3777], ["O", "1a", 0.4793, 0.4995, 0.3961], ["O", "1a", 0.6428, 0.3299, 0.8785], ["O", "1a", 0.6497, 0.8168, 0.8812], ["O", "1a", 0.7666, 0.6348, 0.6318], ["O", "1a", 0.8337, 0.1575, 0.5906], ["O", "1a", 0.833, 0.1636, 0.0936], ["O", "1a", 0.8727, 0.6979, 0.1235]], "relaxed_in": "r²SCAN+U (U = 1.7 eV on Mn, 1 eV on Cr and 3 eV on W)", "before_relaxation": {"source": "a calculated one from the Materials Project", "space_group": "P1", "cell": {"a": 5.951, "b": 5.962, "c": 9.225, "alpha": 90.28, "beta": 90.12, "gamma": 119.94}, "sites": [["Mn", "1a", 0, 0, 0], ["Mn", "1a", 0.1658, 0.3333, 0.5015], ["Mn", "1a", 0.6629, 0.8342, 0.4947], ["Cr", "1a", 0.4905, 0.9979, 0], ["Cr", "1a", 0.6573, 0.3328, 0.4996], ["Cr", "1a", 0.9956, 0.5004, 0.9971], ["W", "1a", 0.1599, 0.826, 0.2772], ["W", "1a", 0.4999, 0.5013, 0.7795], ["O", "1a", 0.0011, 0.5119, 0.3851], ["O", "1a", 0.0106, 0.9996, 0.3812], ["O", "1a", 0.1549, 0.8361, 0.8958], ["O", "1a", 0.1751, 0.3323, 0.8854], ["O", "1a", 0.2981, 0.1206, 0.1266], ["O", "1a", 0.3027, 0.6899, 0.1312], ["O", "1a", 0.3305, 0.6238, 0.6323], ["O", "1a", 0.3393, 0.2065, 0.6242], ["O", "1a", 0.477, 0.0012, 0.3776], ["O", "1a", 0.4881, 0.5036, 0.3986], ["O", "1a", 0.6469, 0.3323, 0.8834], ["O", "1a", 0.652, 0.8177, 0.8835], ["O", "1a", 0.7769, 0.6292, 0.6383], ["O", "1a", 0.8304, 0.1601, 0.5922], ["O", "1a", 0.8333, 0.163, 0.0945], ["O", "1a", 0.8724, 0.6967, 0.1264]]}}, "notes_on_the_results": {"notes": ["Through its 6 O, Mn1 shares edges with 4 Cr and 1 W, and corners with 2 W. Through their 6 O, Mn2 and Mn3 each share edges with 2 Mn, 2 Cr and 1 W, and corners with 2 W. Through their 6 O, Cr1 and Cr3 each share edges with 2 Mn, 2 Cr and 1 W, and corners with 2 W. Through its 6 O, Cr2 shares edges with 4 Mn and 1 W, and corners with 2 W. Through its 6 O, W1 shares edges with 1 Mn and 2 Cr, and corners with 4 Mn and 2 Cr. Through its 6 O, W2 shares edges with 2 Mn and 1 Cr, and corners with 2 Mn and 4 Cr.", "No other structure of this formula was found to lie lower.", "The magnetic order is undecided, since the lowest states are too close to rank with confidence.", "The gap depends on the order: in r²SCAN+U and on the same k-points, another state, with opposed spins and no net moment, has a gap that is 0.37 eV wider.", "Occupations of the d shells' natural orbitals, out of 1 for each spin, with U = 1 eV on Cr and 1.7 eV on Mn and 3 eV on W: Mn1, majority 0.99 × 3, 0.55, 0.53 and minority 0.32, 0.27, 0.14, 0.11, 0.09; Mn2, majority 0.99 × 3, 0.53, 0.52 and minority 0.31, 0.29, 0.14, 0.11, 0.10; Mn3, majority 1.00, 0.99 × 2, 0.97, 0.48 and minority 0.25, 0.14, 0.09, 0.07, 0.05; Cr1, majority 0.98, 0.97, 0.95, 0.34, 0.30 and minority 0.25, 0.22, 0.11, 0.09, 0.08. Other sites are left out.", "The electrons with a U may settle in several states, and this is the lowest that a search found in this cell.", "The band gap is indirect, from the zone-boundary point k = (0.5, −0.5, 0) to the zone-boundary point k = (0, 0.5, 0). Both edges of the gap belong to the majority spin. The least direct gap within one spin lies at a point near k = (0.51, −0.48, 0.17). Here k is in the reciprocal axes of the conventional cell."]}, "run_times": {"relaxation_and_ground_state": ["The learned potential PET-OMat, first guess at the structure, which DFT may not use (24 atoms): 16 s on 4 vCPUs (AMD EPYC).", "r²SCAN+U single point, 60 runs (spin-polarised): from 12 s (24 atoms, 24 k-points, light settings) to 2.7 min (48 atoms, 96 k-points) on 16 vCPUs (AMD EPYC), summing to 42 min.", "r²SCAN+U search for the lowest filling of the orbitals, 2 runs (24 atoms, 12 k-points, spin-polarised, light settings): 43 s to 1.8 min each on 4 vCPUs (AMD EPYC).", "r²SCAN+U relaxation, 6 runs (spin-polarised): from 50 s (48 atoms, 18 k-points, 9 steps) to 2.0 min (48 atoms, 24 k-points, 8 steps) on 16 vCPUs (AMD EPYC), summing to 8.1 min.", "r²SCAN+U single point with band energies, 4 runs (24 atoms, spin-polarised): from 29 s (60 k-points, bands at 22 k-points) to 2.6 min (192 k-points, bands at 266 k-points) on 16 vCPUs (AMD EPYC), summing to 6.5 min.", "r²SCAN+U+SOC single point with band energies (24 atoms, 60 k-points, bands at 22 k-points): 99 s on 16 vCPUs (AMD EPYC).", "Together these used 16 vCPU-hours."]}}